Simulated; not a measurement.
{"material": "amorphous Tm₀.₅Zn₀.₅O₀.₉₁N₀.₂₃ on 4H-SiC", "family": "amorphous insulators on GaN and silicon carbide", "design": {"channel": "4H-SiC", "host": "Tm", "guest": "Zn", "share": 0.5, "nitrogen": 0.2}, "what": "one periodic stack of amorphous Tm₀.₅Zn₀.₅O₀.₉₁N₀.₂₃ and 4H-SiC(0001), with two interfaces", "formula": "Tm26Zn26C120H24N14O56Si120", "method": "Quenched from the melt with the learned potential PET-MAD, and partly relaxed in r²SCAN (our DFT code) with the channel's inner planes held. The barriers use this stack's line-up, HSE06 edges for the channel, and dielectric-dependent PBE0 edges for the vibrating glass. The channel is two mirrored halves, whose backs are capped with hydrogen and face each other across a gap.", "check_against_measurements": {"summary": "Barriers for holes were compared with 18 photoemission values from three groups, mostly of simple oxides on GaN. A change of insulator within one group's values was 0.63 eV off, against 1.03 eV for predicting no change, but among the metal oxides alone it was hardly better than predicting no change. Barriers for electrons failed the same check (1.6 eV off, no better than no change), and oxynitrides, the interface's own dipole and the other properties are unchecked.", "properties": {"barrier for holes": {"bar": "missed, with an error in a change of 0.63 eV, where 0.5 was allowed and predicting no change gives 1.03", "least_change_taken_as_resolved": "0.65 eV"}}, "failed": {"barrier for electrons": "an error in a change of 1.63 eV, against a bar of 0.50 and 1.60 for predicting no change"}}, "known_limit": "Against 12 measured cases on GaN and SiC, ten of this method's conduction edges were within about 0.8 eV, as often high as low. MgO's was about 3 eV too low, and that of an oxide of Al and Ti 1.5 eV too high. So a change in the barrier for electrons between insulators was no better than predicting none. Where our DFT code holds a lanthanide's 4f shell in the core, it uses pslibrary's PAW files with an added f projector. That projector was set by agreement with VASP, so a repeat in VASP isn't wholly independent.", "caveats": ["The learned potential treated Tm as Lu. DFT has Tm with its 4f shell in the core, so the edges leave out any 4f levels.", "By our own rule, a cell is partly crystallised if its cations' strongest Bragg peak is over half a perfect crystal's. Glassy ones have 0.15 to 0.4 of it, and some lie between.", "The hybrid's gaps of these glasses can miss those of real films by about 2 eV either way. Silica's is 9.9 eV against a measured 8.9 (Afanas'ev and Stesmans, 2000), and MgO's barriers on GaN are 2.3 eV for holes and 0.1 for electrons, against a measured 1.2 and 2.8 (Supardan and colleagues, 2019)."], "quench_ps": 13.8, "partly_crystallised": false, "strongest_bragg_peak_of_the_cations": 0.206, "barriers_ev": {"electrons": -0.957, "holes": 1.134}, "r2scan_gap_at_one_k_point_ev": 1.749, "largest_force_left_ev_angstrom": 0.298, "structure_from_learned_potential": {"lattice_angstrom": [[9.228, 5.328, 0.0], [-9.228, 5.328, 0.0], [0.0, 0.0, 47.087]], "sites_fractional": [["Si", 0.0032, 0.4992, 0.5826], ["Si", 0.1702, 0.8476, 0.5807], ["Si", 0.9965, 0.9999, 0.5832], ["Si", 0.164, 0.3294, 0.5812], ["Si", 0.3299, 0.6727, 0.5842], ["Si", 0.3368, 0.1741, 0.582], ["Si", 0.4964, 0.5087, 0.5807], ["Si", 0.6655, 0.8358, 0.5845], ["Si", 0.4988, 0.0036, 0.5814], ["Si", 0.6669, 0.3385, 0.5824], ["Si", 0.8382, 0.6681, 0.583], ["Si", 0.8319, 0.1704, 0.583], ["C", 0.1655, 0.6734, 0.5691], ["C", 0.3372, 0.0088, 0.5674], ["C", 0.1658, 0.1646, 0.5687], ["C", 0.3275, 0.5031, 0.5684], ["C", 0.499, 0.8352, 0.5693], ["C", 0.5017, 0.341, 0.5686], ["C", 0.6698, 0.6711, 0.5694], ["C", 0.8317, 0.0031, 0.5695], ["C", 0.6669, 0.1714, 0.5689], ["C", 0.8354, 0.5008, 0.5691], ["C", 0.9987, 0.8368, 0.5683], ["C", 0.9991, 0.3322, 0.5682], ["Si", 0.1666, 0.6678, 0.5291], ["Si", 0.3341, 0.0015, 0.5281], ["Si", 0.1662, 0.1657, 0.5287], ["Si", 0.3319, 0.5009, 0.5287], ["Si", 0.4997, 0.8331, 0.5292], ["Si", 0.5005, 0.3346, 0.5286], ["Si", 0.6677, 0.668, 0.5291], ["Si", 0.8328, 0.0004, 0.5293], ["Si", 0.667, 0.1676, 0.5288], ["Si", 0.8337, 0.5002, 0.5289], ["Si", 0.9993, 0.8338, 0.5286], ["Si", 0.9996, 0.3328, 0.5286], ["C", 0.1667, 0.5, 0.5153], ["C", 0.3333, 0.8333, 0.5153], ["C", 0.1667, 1.0, 0.5153], ["C", 0.3333, 0.3333, 0.5153], ["C", 0.5, 0.6667, 0.5153], ["C", 0.5, 0.1667, 0.5153], ["C", 0.6667, 0.5, 0.5153], ["C", 0.8333, 0.8333, 0.5153], ["C", 0.6667, 1.0, 0.5153], ["C", 0.8333, 0.3333, 0.5153], ["C", 0.0, 0.6667, 0.5153], ["C", 0.0, 0.1667, 0.5153], ["Si", 0.1667, 0.5, 0.475], ["Si", 0.3333, 0.8333, 0.475], ["Si", 0.1667, 1.0, 0.475], ["Si", 0.3333, 0.3333, 0.475], ["Si", 0.5, 0.6667, 0.475], ["Si", 0.5, 0.1667, 0.475], ["Si", 0.6667, 0.5, 0.475], ["Si", 0.8333, 0.8333, 0.475], ["Si", 0.6667, 1.0, 0.475], ["Si", 0.8333, 0.3333, 0.475], ["Si", 0.0, 0.6667, 0.475], ["Si", 0.0, 0.1667, 0.475], ["C", 0.1667, 0.6667, 0.4617], ["C", 0.3333, 0.0, 0.4617], ["C", 0.1667, 0.1667, 0.4617], ["C", 0.3333, 0.5, 0.4617], ["C", 0.5, 0.8333, 0.4617], ["C", 0.5, 0.3333, 0.4617], ["C", 0.6667, 0.6667, 0.4617], ["C", 0.8333, 0.0, 0.4617], ["C", 0.6667, 0.1667, 0.4617], ["C", 0.8333, 0.5, 0.4617], ["C", 0.0, 0.8333, 0.4617], ["C", 0.0, 0.3333, 0.4617], ["Si", 0.1667, 0.6667, 0.4216], ["Si", 0.3333, 0.0, 0.4216], ["Si", 0.1667, 0.1667, 0.4216], ["Si", 0.3333, 0.5, 0.4216], ["Si", 0.5, 0.8333, 0.4216], ["Si", 0.5, 0.3333, 0.4216], ["Si", 0.6667, 0.6667, 0.4216], ["Si", 0.8333, 0.0, 0.4216], ["Si", 0.6667, 0.1667, 0.4216], ["Si", 0.8333, 0.5, 0.4216], ["Si", 0.0, 0.8333, 0.4216], ["Si", 0.0, 0.3333, 0.4216], ["C", 1.0, 0.5, 0.4083], ["C", 0.1667, 0.8333, 0.4083], ["C", 0.0, 0.0, 0.4083], ["C", 0.1667, 0.3333, 0.4083], ["C", 0.3333, 0.6667, 0.4083], ["C", 0.3333, 0.1667, 0.4083], ["C", 0.5, 0.5, 0.4083], ["C", 0.6667, 0.8333, 0.4083], ["C", 0.5, 1.0, 0.4083], ["C", 0.6667, 0.3333, 0.4083], ["C", 0.8333, 0.6667, 0.4083], ["C", 0.8333, 0.1667, 0.4083], ["Si", 1.0, 0.5, 0.3681], ["Si", 0.1667, 0.8333, 0.3681], ["Si", 0.0, 0.0, 0.3681], ["Si", 0.1667, 0.3333, 0.3681], ["Si", 0.3333, 0.6667, 0.3681], ["Si", 0.3333, 0.1667, 0.3681], ["Si", 0.5, 0.5, 0.3681], ["Si", 0.6667, 0.8333, 0.3681], ["Si", 0.5, 1.0, 0.3681], ["Si", 0.6667, 0.3333, 0.3681], ["Si", 0.8333, 0.6667, 0.3681], ["Si", 0.8333, 0.1667, 0.3681], ["C", 0.1667, 0.6667, 0.3547], ["C", 0.3333, 0.0, 0.3547], ["C", 0.1667, 0.1667, 0.3547], ["C", 0.3333, 0.5, 0.3547], ["C", 0.5, 0.8333, 0.3547], ["C", 0.5, 0.3333, 0.3547], ["C", 0.6667, 0.6667, 0.3547], ["C", 0.8333, 0.0, 0.3547], ["C", 0.6667, 0.1667, 0.3547], ["C", 0.8333, 0.5, 0.3547], ["C", 0.0, 0.8333, 0.3547], ["C", 0.0, 0.3333, 0.3547], ["H", 0.1667, 0.6667, 0.332], ["H", 0.3333, 0.0, 0.332], ["H", 0.1667, 0.1667, 0.332], ["H", 0.3333, 0.5, 0.332], ["H", 0.5, 0.8333, 0.332], ["H", 0.5, 0.3333, 0.332], ["H", 0.6667, 0.6667, 0.332], ["H", 0.8333, 0.0, 0.332], ["H", 0.6667, 0.1667, 0.332], ["H", 0.8333, 0.5, 0.332], ["H", 0.0, 0.8333, 0.332], ["H", 0.0, 0.3333, 0.332], ["Si", 0.9983, 0.4997, 0.9988], ["Si", 0.1699, 0.8388, 0.0003], ["Si", 0.9983, 0.0008, 0.0006], ["Si", 0.1645, 0.3297, 0.9998], ["Si", 0.3299, 0.6664, 0.9986], ["Si", 0.3415, 0.1729, 0.9989], ["Si", 0.5053, 0.5026, 0.9988], ["Si", 0.6657, 0.8353, 0.998], ["Si", 0.5022, 0.0028, 0.0002], ["Si", 0.6701, 0.3335, 0.0021], ["Si", 0.8355, 0.6678, 0.0003], ["Si", 0.8338, 0.1691, 0.0014], ["C", 0.1648, 0.6679, 0.0127], ["C", 0.3358, 0.0034, 0.0136], ["C", 0.1684, 0.1662, 0.0131], ["C", 0.3334, 0.4993, 0.0122], ["C", 0.4986, 0.8327, 0.0127], ["C", 0.5037, 0.3372, 0.014], ["C", 0.6687, 0.6703, 0.0129], ["C", 0.8321, 0.0003, 0.0135], ["C", 0.6672, 0.1659, 0.0149], ["C", 0.8361, 0.5023, 0.0141], ["C", 0.0019, 0.8358, 0.0136], ["C", 0.0019, 0.3357, 0.0136], ["Si", 0.1663, 0.6667, 0.053], ["Si", 0.3338, 0.0007, 0.0533], ["Si", 0.1673, 0.1667, 0.0532], ["Si", 0.3335, 0.5, 0.0527], ["Si", 0.4998, 0.8329, 0.0529], ["Si", 0.5002, 0.3341, 0.0535], ["Si", 0.6667, 0.6673, 0.053], ["Si", 0.8326, 0.9995, 0.0534], ["Si", 0.6664, 0.166, 0.0541], ["Si", 0.8341, 0.5007, 0.0536], ["Si", 0.0004, 0.8338, 0.0535], ["Si", 0.0007, 0.3342, 0.0534], ["C", 0.1667, 0.5, 0.0667], ["C", 0.3333, 0.8333, 0.0667], ["C", 0.1667, 1.0, 0.0667], ["C", 0.3333, 0.3333, 0.0667], ["C", 0.5, 0.6667, 0.0667], ["C", 0.5, 0.1667, 0.0667], ["C", 0.6667, 0.5, 0.0667], ["C", 0.8333, 0.8333, 0.0667], ["C", 0.6667, 1.0, 0.0667], ["C", 0.8333, 0.3333, 0.0667], ["C", 0.0, 0.6667, 0.0667], ["C", 0.0, 0.1667, 0.0667], ["Si", 0.1667, 0.5, 0.1069], ["Si", 0.3333, 0.8333, 0.1069], ["Si", 0.1667, 1.0, 0.1069], ["Si", 0.3333, 0.3333, 0.1069], ["Si", 0.5, 0.6667, 0.1069], ["Si", 0.5, 0.1667, 0.1069], ["Si", 0.6667, 0.5, 0.1069], ["Si", 0.8333, 0.8333, 0.1069], ["Si", 0.6667, 1.0, 0.1069], ["Si", 0.8333, 0.3333, 0.1069], ["Si", 0.0, 0.6667, 0.1069], ["Si", 0.0, 0.1667, 0.1069], ["C", 0.1667, 0.6667, 0.1203], ["C", 0.3333, 0.0, 0.1203], ["C", 0.1667, 0.1667, 0.1203], ["C", 0.3333, 0.5, 0.1203], ["C", 0.5, 0.8333, 0.1203], ["C", 0.5, 0.3333, 0.1203], ["C", 0.6667, 0.6667, 0.1203], ["C", 0.8333, 0.0, 0.1203], ["C", 0.6667, 0.1667, 0.1203], ["C", 0.8333, 0.5, 0.1203], ["C", 0.0, 0.8333, 0.1203], ["C", 0.0, 0.3333, 0.1203], ["Si", 0.1667, 0.6667, 0.1604], ["Si", 0.3333, 0.0, 0.1604], ["Si", 0.1667, 0.1667, 0.1604], ["Si", 0.3333, 0.5, 0.1604], ["Si", 0.5, 0.8333, 0.1604], ["Si", 0.5, 0.3333, 0.1604], ["Si", 0.6667, 0.6667, 0.1604], ["Si", 0.8333, 0.0, 0.1604], ["Si", 0.6667, 0.1667, 0.1604], ["Si", 0.8333, 0.5, 0.1604], ["Si", 0.0, 0.8333, 0.1604], ["Si", 0.0, 0.3333, 0.1604], ["C", 1.0, 0.5, 0.1737], ["C", 0.1667, 0.8333, 0.1737], ["C", 0.0, 0.0, 0.1737], ["C", 0.1667, 0.3333, 0.1737], ["C", 0.3333, 0.6667, 0.1737], ["C", 0.3333, 0.1667, 0.1737], ["C", 0.5, 0.5, 0.1737], ["C", 0.6667, 0.8333, 0.1737], ["C", 0.5, 1.0, 0.1737], ["C", 0.6667, 0.3333, 0.1737], ["C", 0.8333, 0.6667, 0.1737], ["C", 0.8333, 0.1667, 0.1737], ["Si", 1.0, 0.5, 0.2139], ["Si", 0.1667, 0.8333, 0.2139], ["Si", 0.0, 0.0, 0.2139], ["Si", 0.1667, 0.3333, 0.2139], ["Si", 0.3333, 0.6667, 0.2139], ["Si", 0.3333, 0.1667, 0.2139], ["Si", 0.5, 0.5, 0.2139], ["Si", 0.6667, 0.8333, 0.2139], ["Si", 0.5, 1.0, 0.2139], ["Si", 0.6667, 0.3333, 0.2139], ["Si", 0.8333, 0.6667, 0.2139], ["Si", 0.8333, 0.1667, 0.2139], ["C", 0.1667, 0.6667, 0.2273], ["C", 0.3333, 0.0, 0.2273], ["C", 0.1667, 0.1667, 0.2273], ["C", 0.3333, 0.5, 0.2273], ["C", 0.5, 0.8333, 0.2273], ["C", 0.5, 0.3333, 0.2273], ["C", 0.6667, 0.6667, 0.2273], ["C", 0.8333, 0.0, 0.2273], ["C", 0.6667, 0.1667, 0.2273], ["C", 0.8333, 0.5, 0.2273], ["C", 0.0, 0.8333, 0.2273], ["C", 0.0, 0.3333, 0.2273], ["H", 0.1667, 0.6667, 0.25], ["H", 0.3333, 0.0, 0.25], ["H", 0.1667, 0.1667, 0.25], ["H", 0.3333, 0.5, 0.25], ["H", 0.5, 0.8333, 0.25], ["H", 0.5, 0.3333, 0.25], ["H", 0.6667, 0.6667, 0.25], ["H", 0.8333, 0.0, 0.25], ["H", 0.6667, 0.1667, 0.25], ["H", 0.8333, 0.5, 0.25], ["H", 0.0, 0.8333, 0.25], ["H", 0.0, 0.3333, 0.25], ["Zn", 0.1197, 0.1875, 0.8328], ["N", 0.8472, 0.3181, 0.8304], ["O", 0.7533, 0.4763, 0.7877], ["Zn", 0.6887, 0.1506, 0.8168], ["Zn", 0.5264, 0.9576, 0.7766], ["O", 0.1026, 0.6042, 0.7986], ["O", 0.961, 0.0572, 0.7412], ["O", 0.6806, 0.3284, 0.9684], ["O", 0.1547, 0.631, 0.7224], ["O", 0.4121, 0.759, 0.7598], ["Zn", 0.1544, 0.6606, 0.9426], ["Tm", 0.8299, 0.8105, 0.646], ["N", 0.3816, 0.841, 0.9106], ["N", 0.4968, 0.0041, 0.8165], ["Tm", 0.9323, 0.2625, 0.8691], ["O", 0.837, 0.1775, 0.9672], ["Tm", 0.7056, 0.6, 0.7055], ["N", 0.3189, 0.6758, 0.6206], ["Tm", 0.1262, 0.2901, 0.7613], ["O", 0.5021, 0.0059, 0.9657], ["O", 0.1838, 0.8826, 0.6147], ["O", 0.5093, 0.5602, 0.7272], ["O", 0.9605, 0.8429, 0.8039], ["Tm", 0.7213, 0.3373, 0.7534], ["O", 0.2556, 0.9592, 0.7823], ["Tm", 0.3274, 0.4875, 0.9427], ["O", 0.1691, 0.3836, 0.72], ["Zn", 0.3733, 0.6781, 0.891], ["O", 0.1048, 0.1123, 0.6793], ["O", 0.6728, 0.3831, 0.9153], ["Tm", 0.7948, 0.914, 0.8839], ["O", 0.3096, 0.4752, 0.6701], ["Tm", 0.2265, 0.5435, 0.8228], ["O", 0.6387, 0.5966, 0.6641], ["Zn", 0.5084, 0.8713, 0.84], ["Tm", 0.3389, 0.6053, 0.7107], ["O", 0.8065, 0.9832, 0.6695], ["O", 0.9968, 0.7614, 0.7487], ["N", 0.9234, 0.3296, 0.756], ["Tm", 0.8192, 0.9306, 0.8126], ["O", 0.6654, 0.8465, 0.8483], ["O", 0.92, 0.2796, 0.6746], ["O", 0.5549, 0.1288, 0.755], ["Tm", 0.9961, 0.8382, 0.9358], ["O", 0.9852, 0.5749, 0.6734], ["O", 0.2383, 0.8656, 0.6703], ["Zn", 0.3691, 0.0968, 0.7488], ["O", 0.8386, 0.6176, 0.8518], ["O", 0.6945, 0.7369, 0.7855], ["N", 0.0131, 0.4859, 0.6183], ["Tm", 0.5188, 0.3898, 0.6415], ["O", 0.296, 0.4638, 0.7885], ["Tm", 0.3452, 0.0078, 0.9362], ["O", 0.8563, 0.6698, 0.6174], ["O", 0.0537, 0.7024, 0.9131], ["Zn", 0.5372, 0.3487, 0.9455], ["O", 0.3373, 0.7035, 0.8522], ["Zn", 0.6508, 0.9987, 0.638], ["Zn", 0.8072, 0.1094, 0.7471], ["Tm", 0.4862, 0.6794, 0.6479], ["O", 0.8924, 0.794, 0.6922], ["O", 0.5765, 0.0734, 0.6704], ["Zn", 0.1764, 0.1562, 0.9454], ["O", 0.4967, 0.0117, 0.6157], ["Zn", 0.7915, 0.4642, 0.8276], ["Zn", 0.312, 0.9808, 0.8225], ["Tm", 0.1989, 0.7512, 0.7628], ["O", 0.9909, 0.4923, 0.964], ["O", 0.9331, 0.4126, 0.8976], ["N", 0.1871, 0.9181, 0.8542], ["O", 0.9904, 0.002, 0.9656], ["Tm", 0.8192, 0.3168, 0.9361], ["O", 0.479, 0.5178, 0.6148], ["Tm", 0.0762, 0.9791, 0.7679], ["Zn", 0.2518, 0.8395, 0.8819], ["Zn", 0.8149, 0.0185, 0.9448], ["O", 0.9843, 0.9936, 0.618], ["O", 0.2872, 0.9217, 0.7253], ["O", 0.6656, 0.3455, 0.6179], ["Zn", 0.1464, 0.056, 0.8751], ["Zn", 0.8394, 0.6777, 0.7787], ["Tm", 0.4935, 0.6202, 0.7691], ["O", 0.8012, 0.7461, 0.9098], ["Tm", 0.8456, 0.5591, 0.894], ["O", 0.7762, 0.4537, 0.7158], ["Tm", 0.0798, 0.771, 0.7033], ["N", 0.3179, 0.6617, 0.9623], ["O", 0.2597, 0.1932, 0.7441], ["O", 0.3543, 0.1935, 0.6165], ["Tm", 0.1348, 0.7004, 0.6384], ["N", 0.3565, 0.1826, 0.963], ["Zn", 0.2968, 0.3382, 0.8735], ["O", 0.4275, 0.2449, 0.6749], ["O", 0.8174, 0.0988, 0.9074], ["Tm", 0.9832, 0.4213, 0.7108], ["Tm", 0.9961, 0.161, 0.6473], ["O", 0.0563, 0.1331, 0.7956], ["O", 0.3601, 0.4988, 0.899], ["Tm", 0.8443, 0.3806, 0.6464], ["Zn", 0.7338, 0.0913, 0.6955], ["O", 0.8264, 0.1758, 0.6183], ["Zn", 0.9328, 0.9926, 0.7028], ["N", 0.169, 0.0343, 0.9148], ["N", 0.9609, 0.0508, 0.8568], ["N", 0.6632, 0.8351, 0.6206], ["Zn", 0.6772, 0.675, 0.9454], ["O", 0.1549, 0.3065, 0.6158], ["O", 0.8445, 0.6756, 0.966], ["N", 0.6649, 0.8411, 0.9611], ["O", 0.1572, 0.3141, 0.9646], ["N", 0.5144, 0.5061, 0.9623], ["Tm", 0.3742, 0.0534, 0.6468], ["Zn", 0.0068, 0.7867, 0.8389], ["Zn", 0.4219, 0.9278, 0.6969], ["Zn", 0.4914, 0.8343, 0.9445], ["O", 0.4658, 0.7804, 0.6852], ["O", 0.1408, 0.3713, 0.8508], ["Zn", 0.944, 0.4041, 0.7938], ["Tm", 0.277, 0.275, 0.7], ["O", 0.7368, 0.0348, 0.7857], ["Zn", 0.1975, 0.4783, 0.6348], ["O", 0.1732, 0.8484, 0.9649]]}, "structure_after_r2scan": {"lattice_angstrom": [[9.228, 5.328, 0.0], [-9.228, 5.328, 0.0], [0.0, 0.0, 47.087]], "sites_fractional": [["Si", 0.9967, 0.4926, 0.5813], ["Si", 0.1698, 0.845, 0.5803], ["Si", 0.9945, 0.9946, 0.5827], ["Si", 0.1635, 0.3243, 0.5805], ["Si", 0.3273, 0.6691, 0.584], ["Si", 0.334, 0.1691, 0.5818], ["Si", 0.4955, 0.504, 0.5804], ["Si", 0.6643, 0.8293, 0.5843], ["Si", 0.4971, 0.0016, 0.5803], ["Si", 0.6641, 0.335, 0.5823], ["Si", 0.8413, 0.6649, 0.5824], ["Si", 0.8307, 0.1653, 0.5825], ["C", 0.1626, 0.6691, 0.5693], ["C", 0.3355, 0.0055, 0.567], ["C", 0.1638, 0.16, 0.5687], ["C", 0.3266, 0.4999, 0.5685], ["C", 0.498, 0.8321, 0.5697], ["C", 0.499, 0.3365, 0.5687], ["C", 0.6702, 0.6667, 0.5697], ["C", 0.8298, 0.9984, 0.5696], ["C", 0.6665, 0.1689, 0.569], ["C", 0.8319, 0.4966, 0.5685], ["C", 0.9988, 0.8341, 0.568], ["C", 0.9984, 0.3278, 0.5681], ["Si", 0.166, 0.6671, 0.5289], ["Si", 0.3337, 0.0012, 0.5278], ["Si", 0.1659, 0.1649, 0.5285], ["Si", 0.3316, 0.5003, 0.5286], ["Si", 0.4995, 0.8324, 0.5291], ["Si", 0.5, 0.3338, 0.5285], ["Si", 0.6681, 0.6673, 0.5291], ["Si", 0.8324, 0.9996, 0.5291], ["Si", 0.6672, 0.1674, 0.5287], ["Si", 0.8329, 0.4994, 0.5285], ["Si", 0.9994, 0.8335, 0.5283], ["Si", 0.9994, 0.3319, 0.5283], ["C", 0.1667, 0.5, 0.5153], ["C", 0.3333, 0.8333, 0.5153], ["C", 0.1667, 1.0, 0.5153], ["C", 0.3333, 0.3333, 0.5153], ["C", 0.5, 0.6667, 0.5153], ["C", 0.5, 0.1667, 0.5153], ["C", 0.6667, 0.5, 0.5153], ["C", 0.8333, 0.8333, 0.5153], ["C", 0.6667, 1.0, 0.5153], ["C", 0.8333, 0.3333, 0.5153], ["C", 0.0, 0.6667, 0.5153], ["C", 0.0, 0.1667, 0.5153], ["Si", 0.1667, 0.5, 0.475], ["Si", 0.3333, 0.8333, 0.475], ["Si", 0.1667, 1.0, 0.475], ["Si", 0.3333, 0.3333, 0.475], ["Si", 0.5, 0.6667, 0.475], ["Si", 0.5, 0.1667, 0.475], ["Si", 0.6667, 0.5, 0.475], ["Si", 0.8333, 0.8333, 0.475], ["Si", 0.6667, 1.0, 0.475], ["Si", 0.8333, 0.3333, 0.475], ["Si", 0.0, 0.6667, 0.475], ["Si", 0.0, 0.1667, 0.475], ["C", 0.1667, 0.6667, 0.4617], ["C", 0.3333, 0.0, 0.4617], ["C", 0.1667, 0.1667, 0.4617], ["C", 0.3333, 0.5, 0.4617], ["C", 0.5, 0.8333, 0.4617], ["C", 0.5, 0.3333, 0.4617], ["C", 0.6667, 0.6667, 0.4617], ["C", 0.8333, 0.0, 0.4617], ["C", 0.6667, 0.1667, 0.4617], ["C", 0.8333, 0.5, 0.4617], ["C", 0.0, 0.8333, 0.4617], ["C", 0.0, 0.3333, 0.4617], ["Si", 0.1667, 0.6667, 0.4216], ["Si", 0.3333, 0.0, 0.4216], ["Si", 0.1667, 0.1667, 0.4216], ["Si", 0.3333, 0.5, 0.4216], ["Si", 0.5, 0.8333, 0.4216], ["Si", 0.5, 0.3333, 0.4216], ["Si", 0.6667, 0.6667, 0.4216], ["Si", 0.8333, 0.0, 0.4216], ["Si", 0.6667, 0.1667, 0.4216], ["Si", 0.8333, 0.5, 0.4216], ["Si", 0.0, 0.8333, 0.4216], ["Si", 0.0, 0.3333, 0.4216], ["C", 1.0, 0.5, 0.4083], ["C", 0.1667, 0.8333, 0.4083], ["C", 0.0, 0.0, 0.4083], ["C", 0.1667, 0.3333, 0.4083], ["C", 0.3333, 0.6667, 0.4083], ["C", 0.3333, 0.1667, 0.4083], ["C", 0.5, 0.5, 0.4083], ["C", 0.6667, 0.8333, 0.4083], ["C", 0.5, 1.0, 0.4083], ["C", 0.6667, 0.3333, 0.4083], ["C", 0.8333, 0.6667, 0.4083], ["C", 0.8333, 0.1667, 0.4083], ["Si", 1.0, 0.5, 0.3681], ["Si", 0.1667, 0.8333, 0.3681], ["Si", 0.0, 0.0, 0.3681], ["Si", 0.1667, 0.3333, 0.3681], ["Si", 0.3333, 0.6667, 0.3681], ["Si", 0.3333, 0.1667, 0.3681], ["Si", 0.5, 0.5, 0.3681], ["Si", 0.6667, 0.8333, 0.3681], ["Si", 0.5, 1.0, 0.3681], ["Si", 0.6667, 0.3333, 0.3681], ["Si", 0.8333, 0.6667, 0.3681], ["Si", 0.8333, 0.1667, 0.3681], ["C", 0.1667, 0.6667, 0.3547], ["C", 0.3333, 0.0, 0.3547], ["C", 0.1667, 0.1667, 0.3547], ["C", 0.3333, 0.5, 0.3547], ["C", 0.5, 0.8333, 0.3547], ["C", 0.5, 0.3333, 0.3547], ["C", 0.6667, 0.6667, 0.3547], ["C", 0.8333, 0.0, 0.3547], ["C", 0.6667, 0.1667, 0.3547], ["C", 0.8333, 0.5, 0.3547], ["C", 0.0, 0.8333, 0.3547], ["C", 0.0, 0.3333, 0.3547], ["H", 0.1667, 0.6667, 0.332], ["H", 0.3333, 0.0, 0.332], ["H", 0.1667, 0.1667, 0.332], ["H", 0.3333, 0.5, 0.332], ["H", 0.5, 0.8333, 0.332], ["H", 0.5, 0.3333, 0.332], ["H", 0.6667, 0.6667, 0.332], ["H", 0.8333, 0.0, 0.332], ["H", 0.6667, 0.1667, 0.332], ["H", 0.8333, 0.5, 0.332], ["H", 0.0, 0.8333, 0.332], ["H", 0.0, 0.3333, 0.332], ["Si", 0.9967, 0.498, 0.9996], ["Si", 0.1693, 0.839, 0.0005], ["Si", 0.9995, 0.0016, 0.0012], ["Si", 0.1638, 0.3299, 0.0004], ["Si", 0.3299, 0.6686, 0.9983], ["Si", 0.3408, 0.1707, 0.9991], ["Si", 0.505, 0.5007, 0.9991], ["Si", 0.6659, 0.8339, 0.9982], ["Si", 0.5027, 0.0018, 0.9997], ["Si", 0.6691, 0.3327, 0.0021], ["Si", 0.8366, 0.6673, 0.0007], ["Si", 0.8341, 0.1692, 0.0024], ["C", 0.1642, 0.6679, 0.0124], ["C", 0.3364, 0.0023, 0.0132], ["C", 0.1691, 0.1664, 0.0131], ["C", 0.3335, 0.5005, 0.0117], ["C", 0.4995, 0.8329, 0.0123], ["C", 0.5025, 0.3352, 0.0139], ["C", 0.6691, 0.6691, 0.0128], ["C", 0.8325, 0.9997, 0.0134], ["C", 0.6664, 0.1652, 0.0147], ["C", 0.8348, 0.5012, 0.014], ["C", 0.002, 0.8359, 0.0135], ["C", 0.0018, 0.3356, 0.014], ["Si", 0.1661, 0.6667, 0.0531], ["Si", 0.334, 0.0005, 0.0534], ["Si", 0.1675, 0.1666, 0.0534], ["Si", 0.3335, 0.5002, 0.0527], ["Si", 0.4999, 0.833, 0.0529], ["Si", 0.5, 0.3336, 0.0536], ["Si", 0.6668, 0.667, 0.0531], ["Si", 0.8325, 0.9991, 0.0536], ["Si", 0.6659, 0.1657, 0.0541], ["Si", 0.8337, 0.5004, 0.0537], ["Si", 0.0004, 0.8337, 0.0537], ["Si", 0.0006, 0.3342, 0.0538], ["C", 0.1667, 0.5, 0.0667], ["C", 0.3333, 0.8333, 0.0667], ["C", 0.1667, 1.0, 0.0667], ["C", 0.3333, 0.3333, 0.0667], ["C", 0.5, 0.6667, 0.0667], ["C", 0.5, 0.1667, 0.0667], ["C", 0.6667, 0.5, 0.0667], ["C", 0.8333, 0.8333, 0.0667], ["C", 0.6667, 1.0, 0.0667], ["C", 0.8333, 0.3333, 0.0667], ["C", 0.0, 0.6667, 0.0667], ["C", 0.0, 0.1667, 0.0667], ["Si", 0.1667, 0.5, 0.1069], ["Si", 0.3333, 0.8333, 0.1069], ["Si", 0.1667, 1.0, 0.1069], ["Si", 0.3333, 0.3333, 0.1069], ["Si", 0.5, 0.6667, 0.1069], ["Si", 0.5, 0.1667, 0.1069], ["Si", 0.6667, 0.5, 0.1069], ["Si", 0.8333, 0.8333, 0.1069], ["Si", 0.6667, 1.0, 0.1069], ["Si", 0.8333, 0.3333, 0.1069], ["Si", 0.0, 0.6667, 0.1069], ["Si", 0.0, 0.1667, 0.1069], ["C", 0.1667, 0.6667, 0.1203], ["C", 0.3333, 0.0, 0.1203], ["C", 0.1667, 0.1667, 0.1203], ["C", 0.3333, 0.5, 0.1203], ["C", 0.5, 0.8333, 0.1203], ["C", 0.5, 0.3333, 0.1203], ["C", 0.6667, 0.6667, 0.1203], ["C", 0.8333, 0.0, 0.1203], ["C", 0.6667, 0.1667, 0.1203], ["C", 0.8333, 0.5, 0.1203], ["C", 0.0, 0.8333, 0.1203], ["C", 0.0, 0.3333, 0.1203], ["Si", 0.1667, 0.6667, 0.1604], ["Si", 0.3333, 0.0, 0.1604], ["Si", 0.1667, 0.1667, 0.1604], ["Si", 0.3333, 0.5, 0.1604], ["Si", 0.5, 0.8333, 0.1604], ["Si", 0.5, 0.3333, 0.1604], ["Si", 0.6667, 0.6667, 0.1604], ["Si", 0.8333, 0.0, 0.1604], ["Si", 0.6667, 0.1667, 0.1604], ["Si", 0.8333, 0.5, 0.1604], ["Si", 0.0, 0.8333, 0.1604], ["Si", 0.0, 0.3333, 0.1604], ["C", 1.0, 0.5, 0.1737], ["C", 0.1667, 0.8333, 0.1737], ["C", 0.0, 0.0, 0.1737], ["C", 0.1667, 0.3333, 0.1737], ["C", 0.3333, 0.6667, 0.1737], ["C", 0.3333, 0.1667, 0.1737], ["C", 0.5, 0.5, 0.1737], ["C", 0.6667, 0.8333, 0.1737], ["C", 0.5, 1.0, 0.1737], ["C", 0.6667, 0.3333, 0.1737], ["C", 0.8333, 0.6667, 0.1737], ["C", 0.8333, 0.1667, 0.1737], ["Si", 1.0, 0.5, 0.2139], ["Si", 0.1667, 0.8333, 0.2139], ["Si", 0.0, 0.0, 0.2139], ["Si", 0.1667, 0.3333, 0.2139], ["Si", 0.3333, 0.6667, 0.2139], ["Si", 0.3333, 0.1667, 0.2139], ["Si", 0.5, 0.5, 0.2139], ["Si", 0.6667, 0.8333, 0.2139], ["Si", 0.5, 1.0, 0.2139], ["Si", 0.6667, 0.3333, 0.2139], ["Si", 0.8333, 0.6667, 0.2139], ["Si", 0.8333, 0.1667, 0.2139], ["C", 0.1667, 0.6667, 0.2273], ["C", 0.3333, 0.0, 0.2273], ["C", 0.1667, 0.1667, 0.2273], ["C", 0.3333, 0.5, 0.2273], ["C", 0.5, 0.8333, 0.2273], ["C", 0.5, 0.3333, 0.2273], ["C", 0.6667, 0.6667, 0.2273], ["C", 0.8333, 0.0, 0.2273], ["C", 0.6667, 0.1667, 0.2273], ["C", 0.8333, 0.5, 0.2273], ["C", 0.0, 0.8333, 0.2273], ["C", 0.0, 0.3333, 0.2273], ["H", 0.1667, 0.6667, 0.25], ["H", 0.3333, 0.0, 0.25], ["H", 0.1667, 0.1667, 0.25], ["H", 0.3333, 0.5, 0.25], ["H", 0.5, 0.8333, 0.25], ["H", 0.5, 0.3333, 0.25], ["H", 0.6667, 0.6667, 0.25], ["H", 0.8333, 0.0, 0.25], ["H", 0.6667, 0.1667, 0.25], ["H", 0.8333, 0.5, 0.25], ["H", 0.0, 0.8333, 0.25], ["H", 0.0, 0.3333, 0.25], ["Zn", 0.034, 0.1184, 0.8326], ["N", 0.8901, 0.2873, 0.831], ["O", 0.7669, 0.421, 0.7905], ["Zn", 0.7118, 0.1132, 0.8231], ["Zn", 0.5242, 0.9233, 0.7836], ["O", 0.0859, 0.5805, 0.8033], ["O", 0.9548, 0.0147, 0.7421], ["O", 0.6765, 0.3254, 0.9681], ["O", 0.1547, 0.5918, 0.7256], ["O", 0.4151, 0.7311, 0.7656], ["Zn", 0.145, 0.6539, 0.945], ["Tm", 0.8239, 0.7891, 0.6459], ["N", 0.4461, 0.8326, 0.901], ["N", 0.51, 0.9909, 0.8226], ["Tm", 0.9325, 0.2348, 0.876], ["O", 0.8389, 0.1777, 0.9681], ["Tm", 0.7014, 0.5679, 0.7056], ["N", 0.3092, 0.6695, 0.6211], ["Tm", 0.1358, 0.2582, 0.7604], ["O", 0.5004, 0.0016, 0.9643], ["O", 0.1855, 0.8782, 0.6146], ["O", 0.5078, 0.5278, 0.7306], ["O", 0.9502, 0.8027, 0.8062], ["Tm", 0.7061, 0.2886, 0.7538], ["O", 0.2556, 0.9261, 0.7851], ["Tm", 0.3268, 0.4889, 0.9436], ["O", 0.1636, 0.3456, 0.7187], ["Zn", 0.399, 0.638, 0.8858], ["O", 0.117, 0.0885, 0.6778], ["O", 0.6741, 0.3794, 0.9143], ["Tm", 0.7254, 0.8761, 0.891], ["O", 0.3446, 0.4462, 0.6728], ["Tm", 0.1769, 0.4691, 0.8278], ["O", 0.6472, 0.5806, 0.6637], ["Zn", 0.4809, 0.838, 0.847], ["Tm", 0.3428, 0.5683, 0.7109], ["O", 0.8218, 0.9571, 0.6729], ["O", 0.9912, 0.7187, 0.752], ["N", 0.9073, 0.2719, 0.7556], ["Tm", 0.7675, 0.8182, 0.8225], ["O", 0.6016, 0.7526, 0.8557], ["O", 0.8996, 0.2409, 0.6759], ["O", 0.5531, 0.0717, 0.7552], ["Tm", 0.9928, 0.84, 0.9368], ["O", 0.9835, 0.5396, 0.6751], ["O", 0.2236, 0.8377, 0.6712], ["Zn", 0.3675, 0.0545, 0.7507], ["O", 0.8452, 0.5816, 0.8508], ["O", 0.6664, 0.6386, 0.7934], ["N", 0.9937, 0.4721, 0.6173], ["Tm", 0.5012, 0.373, 0.6419], ["O", 0.2679, 0.4298, 0.7906], ["Tm", 0.3474, 0.0071, 0.9368], ["O", 0.876, 0.6688, 0.6169], ["O", 0.0744, 0.7193, 0.9132], ["Zn", 0.5349, 0.3448, 0.9449], ["O", 0.2935, 0.6516, 0.8526], ["Zn", 0.6355, 0.9804, 0.6325], ["Zn", 0.8365, 0.0669, 0.765], ["Tm", 0.4747, 0.6587, 0.647], ["O", 0.8945, 0.7613, 0.6938], ["O", 0.5552, 0.036, 0.6701], ["Zn", 0.1763, 0.1608, 0.9464], ["O", 0.493, 0.0115, 0.6149], ["Zn", 0.8086, 0.4153, 0.832], ["Zn", 0.3179, 0.9602, 0.8251], ["Tm", 0.2018, 0.716, 0.7651], ["O", 0.9858, 0.4884, 0.9644], ["O", 0.9406, 0.4089, 0.8985], ["N", 0.1809, 0.8805, 0.8559], ["O", 0.9957, 0.0039, 0.9654], ["Tm", 0.8159, 0.3106, 0.9374], ["O", 0.4788, 0.5121, 0.6146], ["Tm", 0.0676, 0.9371, 0.7706], ["Zn", 0.2624, 0.8026, 0.8826], ["Zn", 0.8205, 0.0185, 0.9476], ["O", 0.9794, 0.9818, 0.6178], ["O", 0.276, 0.8807, 0.7277], ["O", 0.6609, 0.3416, 0.6179], ["Zn", 0.0746, 0.965, 0.8736], ["Zn", 0.8375, 0.6254, 0.7817], ["Tm", 0.4767, 0.5755, 0.7731], ["O", 0.7991, 0.7368, 0.9101], ["Tm", 0.8527, 0.5574, 0.8947], ["O", 0.7721, 0.4195, 0.7178], ["Tm", 0.0736, 0.7288, 0.7053], ["N", 0.3187, 0.671, 0.9616], ["O", 0.2653, 0.1609, 0.7454], ["O", 0.3463, 0.1815, 0.6167], ["Tm", 0.1021, 0.6856, 0.6372], ["N", 0.3517, 0.1736, 0.9624], ["Zn", 0.2419, 0.255, 0.8908], ["O", 0.4396, 0.2216, 0.6753], ["O", 0.8064, 0.0955, 0.9107], ["Tm", 0.9792, 0.3877, 0.711], ["Tm", 0.005, 0.1457, 0.6469], ["O", 0.0551, 0.1062, 0.7947], ["O", 0.353, 0.4548, 0.9004], ["Tm", 0.8291, 0.3512, 0.6456], ["Zn", 0.7236, 0.0515, 0.6839], ["O", 0.8245, 0.164, 0.6188], ["Zn", 0.9527, 0.9655, 0.7032], ["N", 0.1755, 0.0691, 0.9094], ["N", 0.9034, 0.9849, 0.8603], ["N", 0.6604, 0.821, 0.6211], ["Zn", 0.6762, 0.6668, 0.9468], ["O", 0.1534, 0.2996, 0.6159], ["O", 0.8502, 0.6773, 0.9658], ["N", 0.6674, 0.8368, 0.9608], ["O", 0.1555, 0.3161, 0.965], ["N", 0.5123, 0.4997, 0.9625], ["Tm", 0.3572, 0.0295, 0.6461], ["Zn", 0.0315, 0.7269, 0.8337], ["Zn", 0.4022, 0.8888, 0.6964], ["Zn", 0.4944, 0.8276, 0.9425], ["O", 0.4647, 0.753, 0.6874], ["O", 0.1433, 0.2936, 0.8578], ["Zn", 0.9417, 0.3844, 0.7899], ["Tm", 0.2886, 0.247, 0.6999], ["O", 0.7254, 0.9563, 0.796], ["Zn", 0.1719, 0.4723, 0.6287], ["O", 0.1719, 0.8526, 0.9646]]}, "definitions": "The barrier for holes is the channel's valence edge less the insulator's, and that for electrons is the insulator's conduction edge less the channel's. By our own rule, the glass's valence edge passes over one filled level for every 20 anions, which in oxides usually puts it 0.2 to 0.7 eV under the highest, and with nitrogen can put it further. Its conduction edge passes over up to as many empty levels that are spread over fewer than ten atoms.", "run_times": ["r²SCAN and HSE06 on the channel's crystal in our DFT code (8 atoms): 8 s on 16 vCPUs (Intel Xeon).", "melt, quench and vibrations of the glass with PET-MAD, 6 runs (115 atoms): 1,995 to 2,146 s each on 4 vCPUs (AMD EPYC).", "r²SCAN relaxation of the glass in our DFT code, 6 runs (115 atoms): 164 to 689 s each on 16 vCPUs (AMD EPYC, Intel Xeon).", "levels of the glass in our DFT code, once with HSE06 and twice with dielectric-dependent PBE0, 6 runs (115 atoms): 320 to 669 s each on 16 vCPUs (AMD EPYC, Intel Xeon).", "melt and quench of the insulator on the channel with PET-MAD, 10 runs (290 atoms): 926 to 1,637 s each on 16 vCPUs (AMD EPYC).", "r²SCAN relaxation of the stack in our DFT code, 10 runs (386 atoms): 389 to 880 s each on 16 vCPUs (AMD EPYC, Intel Xeon)."]}